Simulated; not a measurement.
{"formula": "MgGe(SO4)3", "space_group": "R3c", "property": "phonon spectrum", "method": {"name": "harmonic phonons by finite displacements in r²SCAN", "program": "Our DFT code for the forces and phonopy 4.13 for the interpolation, with our own scripts for the force constants and sums", "known_error": "In our tests of r²SCAN, 11 of 136 crystals with a measured structure had an imaginary mode, and in 7 crystals whose lowest mode was at 20i to 73i cm⁻¹, VASP's lay within 9 cm⁻¹ of it."}, "notes": ["The LO–TO splitting is from Born charges and ε∞ found by perturbation theory in our DFT code with r²SCAN.", "The zone's boundary is listed only where a wave doubles the cell.", "A negative frequency is an imaginary one.", "Wavevectors q are in the reciprocal axes of the conventional cell.", "The remaining notes are on the crystal's structure and ground state.", "The gap in r²SCAN is typically 20 to 30% too narrow, by our tests."], "caution": "Some of these results are doubtful; see the notes after them.", "values": {"has_imaginary_modes": null, "highest_frequency_cm-1": 1384, "optical_frequencies_at_gamma_cm-1": [58, 58, 76, 76, 77, 103, 131, 131, 137, 139, 139, 160, 160, 163, 171, 171, 173, 180, 192, 192, 198, 198, 205, 214, 214, 221, 236, 236, 244, 256, 268, 269, 269, 326, 326, 330, 330, 333, 336, 346, 346, 369, 394, 395, 395, 411, 411, 427, 427, 444, 445, 478, 478, 484, 486, 486, 494, 560, 560, 574, 576, 576, 580, 593, 593, 614, 614, 614, 617, 665, 674, 674, 687, 687, 688, 876, 876, 946, 946, 950, 1022, 1033, 1033, 1037, 1037, 1090, 1169, 1198, 1198, 1214, 1214, 1215, 1274, 1274, 1280, 1304, 1312, 1312, 1384], "frequencies_at_zone_boundary_cm-1": {"q = (0, 1/2, 1)": [27, 60, 63, 66, 73, 77, 85, 90, 113, 117, 124, 127, 133, 139, 147, 149, 156, 159, 168, 173, 177, 183, 197, 199, 202, 210, 218, 218, 222, 227, 242, 247, 258, 265, 281, 295, 326, 326, 337, 340, 340, 346, 350, 364, 370, 390, 398, 399, 414, 414, 420, 420, 432, 438, 478, 481, 485, 486, 493, 494, 562, 567, 570, 575, 577, 579, 595, 604, 609, 612, 613, 614, 669, 672, 678, 685, 688, 692, 877, 937, 939, 947, 985, 999, 1031, 1039, 1045, 1049, 1104, 1124, 1205, 1206, 1216, 1230, 1237, 1257, 1280, 1304, 1304, 1310, 1355, 1372], "q = (1/2, 0, 1/2)": [28, 28, 68, 68, 85, 85, 96, 96, 106, 106, 125, 125, 138, 138, 146, 146, 166, 166, 186, 186, 187, 187, 192, 192, 210, 210, 223, 223, 229, 229, 239, 239, 247, 247, 257, 257, 328, 328, 336, 336, 345, 345, 372, 372, 380, 380, 394, 394, 413, 413, 430, 430, 434, 434, 478, 478, 485, 485, 494, 494, 565, 565, 572, 572, 579, 579, 600, 600, 606, 606, 616, 616, 672, 672, 682, 682, 689, 689, 911, 911, 917, 917, 1002, 1002, 1036, 1036, 1050, 1050, 1120, 1120, 1202, 1202, 1226, 1226, 1251, 1251, 1287, 1287, 1301, 1301, 1368, 1368], "q = (0, 0, 3/2)": [68, 68, 68, 68, 93, 93, 106, 106, 106, 106, 125, 125, 132, 132, 132, 132, 162, 162, 186, 186, 186, 186, 196, 196, 216, 216, 216, 216, 228, 228, 244, 244, 244, 244, 259, 259, 330, 330, 330, 330, 349, 349, 376, 376, 376, 376, 407, 407, 414, 414, 414, 414, 450, 450, 482, 482, 482, 482, 491, 491, 569, 569, 569, 569, 578, 578, 602, 602, 602, 602, 616, 616, 679, 679, 682, 682, 682, 682, 913, 913, 913, 913, 1026, 1026, 1035, 1035, 1035, 1035, 1129, 1129, 1203, 1203, 1203, 1203, 1253, 1253, 1296, 1296, 1296, 1296, 1370, 1370]}, "dispersion_cm-1": {"(ζ, 0, 0)": {"ζ = 0": [0, 0, 0, 58, 59, 76, 77, 77, 103, 131, 132, 137, 139, 139, 159, 160, 163, "…", 1283, 1304, 1312, 1345, 1384], "ζ = 3/4*": [44, 57, 64, 70, 71, 84, 91, 94, 115, 119, 125, 127, 132, 136, 148, "…", 1294, 1298, 1307, 1361, 1374], "ζ = 3/2": [27, 60, 63, 66, 73, 77, 85, 90, 113, 117, 124, 127, 133, 139, 147, "…", 1303, 1304, 1310, 1355, 1372]}, "(ζ, ζ, 0)": {"ζ = 0": [0, 0, 0, 58, 59, 76, 77, 77, 103, 131, 132, 137, 139, 139, 159, 160, 163, "…", 1283, 1304, 1312, 1345, 1384], "ζ = 1/4": [-11, 47, 56, 61, 70, 91, 94, 102, 105, 111, 120, 124, 139, 141, 143, "…", 1291, 1295, 1309, 1360, 1373], "ζ = 1/3*": [16, 36, 56, 62, 77, 81, 93, 100, 113, 117, 121, 124, 135, 140, 149, "…", 1297, 1298, 1307, 1366, 1366], "ζ = 1/2": [27, 60, 63, 66, 73, 77, 85, 90, 113, 117, 124, 127, 133, 139, 147, "…", 1303, 1304, 1310, 1355, 1372]}, "(0, 0, ζ)": {"ζ = 0": [0, 0, 0, 58, 58, 76, 76, 77, 104, 131, 131, 139, 139, 139, 159, 159, 163, 171, 171, 173, 180, 192, 192, 198, 198, "…", 1274, 1274, 1280, 1312, 1312, 1350, 1384], "ζ = 3/4*": [45, 45, 68, 68, 68, 79, 79, 84, 110, 121, 121, 134, 135, 135, 147, 156, 156, 172, 172, 181, 181, 191, 191, "…", 1272, 1282, 1282, 1308, 1308, 1357, 1381], "ζ = 3/2": [68, 68, 68, 68, 93, 93, 106, 106, 106, 106, 125, 125, 132, 132, 132, 132, 162, 162, 186, 186, 186, 186, 196, 196, 216, 216, 216, 216, 228, 228, 243, 243, 243, 243, 259, 259, 331, 331, 331, 331, 349, 349, 376, 376, 376, 376, "…", 1129, 1129, 1203, 1203, 1203, 1203, 1253, 1253, 1296, 1296, 1296, 1296, 1370, 1370]}}, "density_of_states": {"bin_width_cm-1": 100, "percent_of_modes": [8, 15, 12, 11, 12, 7, 10, 0, 1, 4, 5, 2, 8, 4], "percent_imaginary": "<0.1"}, "mean_frequency_cm-1": null, "zero_point_energy_meV_per_atom": null, "vibrational_entropy_J_per_K_mol_atoms": null, "isochoric_heat_capacity_J_per_K_mol_atoms": null}, "structure": {"cell": {"a": 8.139, "c": 22.682}, "sites": [["Mg", "6a", 0, 0, 0.0018], ["Ge", "6a", 0, 0, 0.2024], ["S", "18b", 0.0625, 0.3688, 0.2724], ["O", "18b", 0.0537, 0.2137, 0.5592], ["O", "18b", 0.0902, 0.207, 0.2543], ["O", "18b", 0.1009, 0.463, 0.6242], ["O", "18b", 0.1988, 0.4431, 0.3247]], "relaxed_in": "r²SCAN", "starting_structure": "a calculated one from the Materials Project"}, "ground_state": {"method": "r²SCAN", "program": "our DFT code", "energy_above_hull_meV_per_atom": 3, "magnetic_order": "none"}, "notes_on_the_results": {"notes": ["The force constants are from frozen waves at 4 distinct wavevectors, on a superlattice that is at least 16 Å across. One more wave was calculated, where the interpolation was imaginary.", "It isn't settled whether any mode is imaginary. The lowest calculated mode is 11i cm⁻¹ at q = (1/4, 1/4, 0). That mode's stiffness is within the calculation's noise of zero. It has 85% of its kinetic energy on O and 10% on S. O moves furthest.", "The optical frequencies at Γ are without the shift of the longitudinal modes, which takes none above the highest.", "The sums over the modes don't count as values, since they need every mode to be real, which is in doubt. With every imaginary mode taken as a real one of the same size, the sums over the zone give a mean frequency of 531 cm⁻¹, a zero-point energy of 98.7 meV per atom, and at 298 K an entropy of 16.2 and a heat capacity of 15.6 J/(K·mol of atoms). The lowest gap in the spectrum runs from 295 to 323 cm⁻¹.", "The dispersion's lines are in the reciprocal axes of the conventional cell, and run from Γ up to the wave that doubles the primitive cell. A point with * is interpolated, which is least sure for the lowest branches, and can make a real mode imaginary. At ζ = 0 the longitudinal modes have their shift for that direction. A mode with * that lies below the lowest calculated one may be the interpolation's own error. Here the interpolation may well make the lowest modes too soft. Only the lowest and the highest modes are listed, and … stands for the rest.", "The remaining notes are on the crystal's structure and ground state.", "The crystal's relaxation moved far from the starting structure."]}, "run_times": {"this_property": ["Our DFT code, r²SCAN single point, 2 runs (34 atoms): 25 s (32 k-points) and 37 s (24 k-points) on 4 vCPUs (AMD EPYC).", "Our DFT code, r²SCAN single point, 204 runs: from 8 s (34 atoms, 32 k-points) to 44 s (136 atoms, 6 k-points) on 16 vCPUs (AMD EPYC), summing to 79 min.", "Our DFT code, r²SCAN DFPT permittivity and Born charges with their ground state (34 atoms, 25 k-points, further k-points of its own for the field's response): 21 s on 16 vCPUs (AMD EPYC).", "phonopy, phonon spectrum and thermal properties from given force constants (34 atoms): 10 s on 4 vCPUs (AMD EPYC).", "phonopy, phonon density of states from given force constants (34 atoms): 6 s on 4 vCPUs (AMD EPYC).", "phonopy, phonon dispersion from given force constants (34 atoms): 2 s on 4 vCPUs (AMD EPYC).", "Together these used 21 vCPU-hours."]}}